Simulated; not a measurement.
{"material": "amorphous Hf₀.₅In₀.₅O₁.₅N₀.₁₇ on 4H-SiC", "family": "amorphous insulators on GaN and silicon carbide", "design": {"channel": "4H-SiC", "host": "Hf", "guest": "In", "share": 0.5, "nitrogen": 0.1}, "what": "one periodic stack of amorphous Hf₀.₅In₀.₅O₁.₅N₀.₁₇ and 4H-SiC(0001), with two interfaces", "formula": "Hf19In19C120H24N7O68Si120", "method": "Quenched from the melt with the learned potential PET-MAD, and partly relaxed in r²SCAN with the channel's inner planes held. The barriers use this stack's line-up, HSE06 edges for the channel, and dielectric-dependent PBE0 edges for the vibrating glass. The channel is two mirrored halves, whose backs are capped with hydrogen and face each other across a gap.", "check_against_measurements": {"summary": "Barriers for holes were compared with 18 photoemission values from three groups, mostly of simple oxides on GaN. A change of insulator within one group's values was 0.63 eV off, against 1.03 eV for predicting no change, but among the metal oxides alone it was hardly better than predicting no change. Barriers for electrons failed the same check (1.6 eV off, no better than no change), and oxynitrides, the interface's own dipole and the other properties are unchecked.", "properties": {"barrier for holes": {"bar": "missed, with an error in a change of 0.63 eV, where 0.5 was allowed and predicting no change gives 1.03", "least_change_taken_as_resolved": "0.65 eV"}}, "failed": {"barrier for electrons": "an error in a change of 1.63 eV, against a bar of 0.50 and 1.60 for predicting no change"}}, "known_limit": "Against 12 measured cases on GaN and SiC, ten of this method's conduction edges were within about 0.8 eV, as often high as low. MgO's was about 3 eV too low, and that of an oxide of Al and Ti 1.5 eV too high. So a change in the barrier for electrons between insulators was no better than predicting none.", "caveats": ["By our own rule, a cell is partly crystallised if its cations' strongest Bragg peak is over half a perfect crystal's. Glassy ones have 0.15 to 0.4 of it, and some lie between.", "The hybrid's gaps of these glasses can miss those of real films by about 2 eV either way. Silica's is 9.9 eV against a measured 8.9 (Afanas'ev and Stesmans, 2000), and MgO's barriers on GaN are 2.3 eV for holes and 0.1 for electrons, against a measured 1.2 and 2.8 (Supardan and colleagues, 2019)."], "against_photoemission": "This very pair wasn't compared. In the check's Al₂Hf₂O₇ on 4H-SiC, the insulator's conduction edge over the channel's valence edge is 0.24 eV below one group's measured value, and the barrier for holes is 1.01 eV above one group's measured value. In the check's HfO₂ on 4H-SiC, the insulator's conduction edge over the channel's valence edge is 0.23 eV above one group's measured value, and the barrier for holes is 0.57 eV above one group's measured value. Nitrogen moves the valence edge, and this design may miss by another amount.", "quench_ps": 13.8, "partly_crystallised": false, "strongest_bragg_peak_of_the_cations": 0.391, "barriers_ev": {"electrons": -0.957, "holes": 1.426}, "r2scan_gap_at_one_k_point_ev": 0.065, "largest_force_left_ev_angstrom": 0.082, "structure_from_learned_potential": {"lattice_angstrom": [[9.228, 5.328, 0.0], [-9.228, 5.328, 0.0], [0.0, 0.0, 46.562]], "sites_fractional": [["Si", 0.0052, 0.5075, 0.5894], ["Si", 0.1687, 0.8378, 0.5889], ["Si", 0.0033, 0.0038, 0.5873], ["Si", 0.1724, 0.3388, 0.5881], ["Si", 0.3363, 0.6715, 0.5891], ["Si", 0.3371, 0.1733, 0.589], ["Si", 0.5054, 0.5074, 0.5891], ["Si", 0.6694, 0.8387, 0.5894], ["Si", 0.5011, 0.0029, 0.5887], ["Si", 0.6682, 0.3373, 0.589], ["Si", 0.8385, 0.6751, 0.5886], ["Si", 0.8376, 0.171, 0.5883], ["C", 0.169, 0.6711, 0.5751], ["C", 0.3355, 0.0051, 0.5756], ["C", 0.1708, 0.1717, 0.5748], ["C", 0.3367, 0.5044, 0.575], ["C", 0.5023, 0.8376, 0.5752], ["C", 0.5033, 0.3378, 0.575], ["C", 0.6712, 0.6728, 0.5752], ["C", 0.8362, 0.0047, 0.5747], ["C", 0.6697, 0.1704, 0.5755], ["C", 0.8363, 0.5043, 0.576], ["C", 0.0035, 0.838, 0.5744], ["C", 0.0042, 0.3391, 0.5756], ["Si", 0.1668, 0.6672, 0.5348], ["Si", 0.3336, 0.0008, 0.5349], ["Si", 0.1677, 0.1677, 0.5344], ["Si", 0.3338, 0.5007, 0.5347], ["Si", 0.5003, 0.8339, 0.5348], ["Si", 0.5005, 0.334, 0.5347], ["Si", 0.6674, 0.6677, 0.5348], ["Si", 0.8334, 0.0005, 0.5345], ["Si", 0.667, 0.1671, 0.5348], ["Si", 0.8337, 0.5006, 0.535], ["Si", 0.0003, 0.8338, 0.5343], ["Si", 0.0008, 0.3345, 0.5347], ["C", 0.1667, 0.5, 0.5211], ["C", 0.3333, 0.8333, 0.5211], ["C", 0.1667, 1.0, 0.5211], ["C", 0.3333, 0.3333, 0.5211], ["C", 0.5, 0.6667, 0.5211], ["C", 0.5, 0.1667, 0.5211], ["C", 0.6667, 0.5, 0.5211], ["C", 0.8333, 0.8333, 0.5211], ["C", 0.6667, 1.0, 0.5211], ["C", 0.8333, 0.3333, 0.5211], ["C", 0.0, 0.6667, 0.5211], ["C", 0.0, 0.1667, 0.5211], ["Si", 0.1667, 0.5, 0.4804], ["Si", 0.3333, 0.8333, 0.4804], ["Si", 0.1667, 1.0, 0.4804], ["Si", 0.3333, 0.3333, 0.4804], ["Si", 0.5, 0.6667, 0.4804], ["Si", 0.5, 0.1667, 0.4804], ["Si", 0.6667, 0.5, 0.4804], ["Si", 0.8333, 0.8333, 0.4804], ["Si", 0.6667, 1.0, 0.4804], ["Si", 0.8333, 0.3333, 0.4804], ["Si", 0.0, 0.6667, 0.4804], ["Si", 0.0, 0.1667, 0.4804], ["C", 0.1667, 0.6667, 0.4669], ["C", 0.3333, 0.0, 0.4669], ["C", 0.1667, 0.1667, 0.4669], ["C", 0.3333, 0.5, 0.4669], ["C", 0.5, 0.8333, 0.4669], ["C", 0.5, 0.3333, 0.4669], ["C", 0.6667, 0.6667, 0.4669], ["C", 0.8333, 0.0, 0.4669], ["C", 0.6667, 0.1667, 0.4669], ["C", 0.8333, 0.5, 0.4669], ["C", 0.0, 0.8333, 0.4669], ["C", 0.0, 0.3333, 0.4669], ["Si", 0.1667, 0.6667, 0.4263], ["Si", 0.3333, 0.0, 0.4263], ["Si", 0.1667, 0.1667, 0.4263], ["Si", 0.3333, 0.5, 0.4263], ["Si", 0.5, 0.8333, 0.4263], ["Si", 0.5, 0.3333, 0.4263], ["Si", 0.6667, 0.6667, 0.4263], ["Si", 0.8333, 0.0, 0.4263], ["Si", 0.6667, 0.1667, 0.4263], ["Si", 0.8333, 0.5, 0.4263], ["Si", 0.0, 0.8333, 0.4263], ["Si", 0.0, 0.3333, 0.4263], ["C", 1.0, 0.5, 0.4129], ["C", 0.1667, 0.8333, 0.4129], ["C", 0.0, 0.0, 0.4129], ["C", 0.1667, 0.3333, 0.4129], ["C", 0.3333, 0.6667, 0.4129], ["C", 0.3333, 0.1667, 0.4129], ["C", 0.5, 0.5, 0.4129], ["C", 0.6667, 0.8333, 0.4129], ["C", 0.5, 1.0, 0.4129], ["C", 0.6667, 0.3333, 0.4129], ["C", 0.8333, 0.6667, 0.4129], ["C", 0.8333, 0.1667, 0.4129], ["Si", 1.0, 0.5, 0.3722], ["Si", 0.1667, 0.8333, 0.3722], ["Si", 0.0, 0.0, 0.3722], ["Si", 0.1667, 0.3333, 0.3722], ["Si", 0.3333, 0.6667, 0.3722], ["Si", 0.3333, 0.1667, 0.3722], ["Si", 0.5, 0.5, 0.3722], ["Si", 0.6667, 0.8333, 0.3722], ["Si", 0.5, 1.0, 0.3722], ["Si", 0.6667, 0.3333, 0.3722], ["Si", 0.8333, 0.6667, 0.3722], ["Si", 0.8333, 0.1667, 0.3722], ["C", 0.1667, 0.6667, 0.3587], ["C", 0.3333, 0.0, 0.3587], ["C", 0.1667, 0.1667, 0.3587], ["C", 0.3333, 0.5, 0.3587], ["C", 0.5, 0.8333, 0.3587], ["C", 0.5, 0.3333, 0.3587], ["C", 0.6667, 0.6667, 0.3587], ["C", 0.8333, 0.0, 0.3587], ["C", 0.6667, 0.1667, 0.3587], ["C", 0.8333, 0.5, 0.3587], ["C", 0.0, 0.8333, 0.3587], ["C", 0.0, 0.3333, 0.3587], ["H", 0.1667, 0.6667, 0.3357], ["H", 0.3333, 0.0, 0.3357], ["H", 0.1667, 0.1667, 0.3357], ["H", 0.3333, 0.5, 0.3357], ["H", 0.5, 0.8333, 0.3357], ["H", 0.5, 0.3333, 0.3357], ["H", 0.6667, 0.6667, 0.3357], ["H", 0.8333, 0.0, 0.3357], ["H", 0.6667, 0.1667, 0.3357], ["H", 0.8333, 0.5, 0.3357], ["H", 0.0, 0.8333, 0.3357], ["H", 0.0, 0.3333, 0.3357], ["Si", 0.998, 0.5069, 0.9988], ["Si", 0.1662, 0.838, 0.9991], ["Si", 0.9934, 0.003, 0.9977], ["Si", 0.1659, 0.3366, 0.9988], ["Si", 0.3342, 0.6681, 0.9986], ["Si", 0.328, 0.1661, 0.9996], ["Si", 0.4986, 0.4995, 0.0007], ["Si", 0.6625, 0.8392, 0.0006], ["Si", 0.4973, 0.0022, 0.999], ["Si", 0.6643, 0.3387, 0.0013], ["Si", 0.8323, 0.6739, 0.9972], ["Si", 0.831, 0.1738, 0.9999], ["C", 0.1668, 0.6694, 0.0125], ["C", 0.332, 0.002, 0.0135], ["C", 0.1622, 0.1682, 0.0129], ["C", 0.3317, 0.5011, 0.0135], ["C", 0.4958, 0.8357, 0.0138], ["C", 0.4962, 0.333, 0.0144], ["C", 0.6653, 0.6703, 0.0131], ["C", 0.8303, 0.0058, 0.0137], ["C", 0.6642, 0.1701, 0.0136], ["C", 0.8324, 0.5064, 0.0133], ["C", 0.9985, 0.8381, 0.0127], ["C", 0.9997, 0.3394, 0.0129], ["Si", 0.1667, 0.667, 0.0532], ["Si", 0.3329, 0.0001, 0.0536], ["Si", 0.1655, 0.1666, 0.0533], ["Si", 0.3328, 0.5, 0.0537], ["Si", 0.4989, 0.8336, 0.0538], ["Si", 0.4991, 0.3329, 0.0542], ["Si", 0.6671, 0.6674, 0.0535], ["Si", 0.8333, 0.0012, 0.0537], ["Si", 0.6662, 0.1667, 0.0539], ["Si", 0.8337, 0.5019, 0.0536], ["Si", 0.9996, 0.8343, 0.0531], ["Si", 0.0002, 0.3345, 0.0535], ["C", 0.1667, 0.5, 0.0675], ["C", 0.3333, 0.8333, 0.0675], ["C", 0.1667, 1.0, 0.0675], ["C", 0.3333, 0.3333, 0.0675], ["C", 0.5, 0.6667, 0.0675], ["C", 0.5, 0.1667, 0.0675], ["C", 0.6667, 0.5, 0.0675], ["C", 0.8333, 0.8333, 0.0675], ["C", 0.6667, 1.0, 0.0675], ["C", 0.8333, 0.3333, 0.0675], ["C", 0.0, 0.6667, 0.0675], ["C", 0.0, 0.1667, 0.0675], ["Si", 0.1667, 0.5, 0.1081], ["Si", 0.3333, 0.8333, 0.1081], ["Si", 0.1667, 1.0, 0.1081], ["Si", 0.3333, 0.3333, 0.1081], ["Si", 0.5, 0.6667, 0.1081], ["Si", 0.5, 0.1667, 0.1081], ["Si", 0.6667, 0.5, 0.1081], ["Si", 0.8333, 0.8333, 0.1081], ["Si", 0.6667, 1.0, 0.1081], ["Si", 0.8333, 0.3333, 0.1081], ["Si", 0.0, 0.6667, 0.1081], ["Si", 0.0, 0.1667, 0.1081], ["C", 0.1667, 0.6667, 0.1217], ["C", 0.3333, 0.0, 0.1217], ["C", 0.1667, 0.1667, 0.1217], ["C", 0.3333, 0.5, 0.1217], ["C", 0.5, 0.8333, 0.1217], ["C", 0.5, 0.3333, 0.1217], ["C", 0.6667, 0.6667, 0.1217], ["C", 0.8333, 0.0, 0.1217], ["C", 0.6667, 0.1667, 0.1217], ["C", 0.8333, 0.5, 0.1217], ["C", 0.0, 0.8333, 0.1217], ["C", 0.0, 0.3333, 0.1217], ["Si", 0.1667, 0.6667, 0.1622], ["Si", 0.3333, 0.0, 0.1622], ["Si", 0.1667, 0.1667, 0.1622], ["Si", 0.3333, 0.5, 0.1622], ["Si", 0.5, 0.8333, 0.1622], ["Si", 0.5, 0.3333, 0.1622], ["Si", 0.6667, 0.6667, 0.1622], ["Si", 0.8333, 0.0, 0.1622], ["Si", 0.6667, 0.1667, 0.1622], ["Si", 0.8333, 0.5, 0.1622], ["Si", 0.0, 0.8333, 0.1622], ["Si", 0.0, 0.3333, 0.1622], ["C", 1.0, 0.5, 0.1756], ["C", 0.1667, 0.8333, 0.1756], ["C", 0.0, 0.0, 0.1756], ["C", 0.1667, 0.3333, 0.1756], ["C", 0.3333, 0.6667, 0.1756], ["C", 0.3333, 0.1667, 0.1756], ["C", 0.5, 0.5, 0.1756], ["C", 0.6667, 0.8333, 0.1756], ["C", 0.5, 1.0, 0.1756], ["C", 0.6667, 0.3333, 0.1756], ["C", 0.8333, 0.6667, 0.1756], ["C", 0.8333, 0.1667, 0.1756], ["Si", 1.0, 0.5, 0.2163], ["Si", 0.1667, 0.8333, 0.2163], ["Si", 0.0, 0.0, 0.2163], ["Si", 0.1667, 0.3333, 0.2163], ["Si", 0.3333, 0.6667, 0.2163], ["Si", 0.3333, 0.1667, 0.2163], ["Si", 0.5, 0.5, 0.2163], ["Si", 0.6667, 0.8333, 0.2163], ["Si", 0.5, 1.0, 0.2163], ["Si", 0.6667, 0.3333, 0.2163], ["Si", 0.8333, 0.6667, 0.2163], ["Si", 0.8333, 0.1667, 0.2163], ["C", 0.1667, 0.6667, 0.2298], ["C", 0.3333, 0.0, 0.2298], ["C", 0.1667, 0.1667, 0.2298], ["C", 0.3333, 0.5, 0.2298], ["C", 0.5, 0.8333, 0.2298], ["C", 0.5, 0.3333, 0.2298], ["C", 0.6667, 0.6667, 0.2298], ["C", 0.8333, 0.0, 0.2298], ["C", 0.6667, 0.1667, 0.2298], ["C", 0.8333, 0.5, 0.2298], ["C", 0.0, 0.8333, 0.2298], ["C", 0.0, 0.3333, 0.2298], ["H", 0.1667, 0.6667, 0.2528], ["H", 0.3333, 0.0, 0.2528], ["H", 0.1667, 0.1667, 0.2528], ["H", 0.3333, 0.5, 0.2528], ["H", 0.5, 0.8333, 0.2528], ["H", 0.5, 0.3333, 0.2528], ["H", 0.6667, 0.6667, 0.2528], ["H", 0.8333, 0.0, 0.2528], ["H", 0.6667, 0.1667, 0.2528], ["H", 0.8333, 0.5, 0.2528], ["H", 0.0, 0.8333, 0.2528], ["H", 0.0, 0.3333, 0.2528], ["O", 0.2214, 0.8496, 0.7849], ["O", 0.162, 0.7179, 0.9049], ["Hf", 0.6955, 0.0588, 0.7469], ["Hf", 0.327, 0.8483, 0.7041], ["O", 0.1961, 0.2832, 0.8058], ["Hf", 0.0532, 0.5211, 0.8849], ["O", 0.1595, 0.3361, 0.9635], ["O", 0.7214, 0.1603, 0.8396], ["O", 0.107, 0.5395, 0.7996], ["O", 0.8631, 0.747, 0.7372], ["N", 0.5851, 0.4415, 0.7964], ["In", 0.8364, 0.3535, 0.6541], ["O", 0.3272, 0.6831, 0.7278], ["O", 0.8496, 0.1773, 0.6241], ["O", 0.3445, 0.1844, 0.6246], ["O", 0.836, 0.1988, 0.9645], ["O", 0.1738, 0.3322, 0.6242], ["O", 0.4996, 0.3345, 0.6723], ["O", 0.4969, 0.0073, 0.9645], ["Hf", 0.2205, 0.4817, 0.827], ["O", 0.9186, 0.6722, 0.7887], ["O", 0.4114, 0.3787, 0.9132], ["O", 0.6217, 0.2047, 0.9176], ["O", 0.3826, 0.4687, 0.8499], ["O", 0.593, 0.7061, 0.9178], ["Hf", 0.9985, 0.1474, 0.649], ["O", 0.6759, 0.6981, 0.6848], ["Hf", 0.8453, 0.876, 0.7054], ["Hf", 0.0402, 0.9834, 0.876], ["In", 0.0707, 0.6966, 0.8232], ["O", 0.4762, 0.8247, 0.682], ["O", 0.0974, 0.1597, 0.9041], ["O", 0.8521, 0.6871, 0.6237], ["Hf", 0.5009, 0.6699, 0.7084], ["In", 0.7168, 0.5859, 0.7637], ["O", 0.0216, 0.3494, 0.6706], ["O", 0.3438, 0.1846, 0.746], ["O", 0.6606, 0.1614, 0.6698], ["In", 0.7421, 0.9813, 0.8216], ["In", 0.5839, 0.9813, 0.9277], ["O", 0.3192, 0.16, 0.9652], ["O", 0.3483, 0.5154, 0.6793], ["O", 0.5266, 0.5495, 0.7399], ["In", 0.3747, 0.7721, 0.8881], ["O", 0.9475, 0.5329, 0.8519], ["Hf", 0.7928, 0.8303, 0.9376], ["Hf", 0.0446, 0.8399, 0.7639], ["O", 0.2409, 0.1559, 0.8636], ["N", 0.9664, 0.0075, 0.962], ["Hf", 0.4167, 0.5617, 0.9358], ["In", 0.2268, 0.5711, 0.7636], ["Hf", 0.0158, 0.7144, 0.9355], ["In", 0.6333, 0.266, 0.8128], ["In", 0.207, 0.0782, 0.7077], ["O", 0.3397, 0.0245, 0.6818], ["In", 0.6368, 0.9609, 0.6536], ["In", 0.5579, 0.593, 0.8226], ["Hf", 0.2639, 0.3412, 0.883], ["O", 0.0139, 0.0559, 0.7269], ["In", 0.1986, 0.5558, 0.6545], ["N", 0.8069, 0.0441, 0.7807], ["Hf", 0.4853, 0.1568, 0.653], ["O", 0.1594, 0.8366, 0.6235], ["O", 0.6086, 0.1544, 0.7739], ["O", 0.9056, 0.0292, 0.8547], ["O", 0.5012, 0.0118, 0.624], ["O", 0.961, 0.8422, 0.9091], ["O", 0.6562, 0.8469, 0.9661], ["O", 0.9842, 0.515, 0.9635], ["O", 0.2722, 0.5269, 0.9029], ["O", 0.8441, 0.216, 0.726], ["O", 0.793, 0.0172, 0.9155], ["Hf", 0.3521, 0.3663, 0.6525], ["O", 0.1968, 0.8987, 0.7317], ["O", 0.381, 0.5663, 0.7937], ["O", 0.8402, 0.02, 0.6753], ["O", 0.1684, 0.2042, 0.6772], ["O", 0.6101, 0.7858, 0.8387], ["O", 0.1647, 0.8319, 0.9645], ["O", 0.6653, 0.3469, 0.9664], ["O", 0.0921, 0.3552, 0.8593], ["O", 0.6759, 0.847, 0.6237], ["O", 0.2428, 0.6553, 0.8524], ["O", 0.8881, 0.531, 0.9114], ["In", 0.0488, 0.28, 0.7115], ["O", 0.8472, 0.5424, 0.6702], ["Hf", 0.0181, 0.7374, 0.6553], ["In", 0.8628, 0.1824, 0.8744], ["N", 0.1716, 0.3598, 0.7487], ["O", 0.0096, 0.5135, 0.6252], ["O", 0.3373, 0.6768, 0.6234], ["O", 0.0786, 0.0103, 0.7851], ["N", 0.9482, 0.3191, 0.9092], ["In", 0.2127, 0.0992, 0.8209], ["Hf", 0.3859, 0.0418, 0.766], ["Hf", 0.8185, 0.3567, 0.9358], ["O", 0.494, 0.4832, 0.9661], ["O", 0.4064, 0.1286, 0.8068], ["O", 0.4767, 0.9789, 0.7347], ["O", 0.0099, 0.878, 0.6812], ["N", 0.5006, 0.5056, 0.625], ["N", 0.8388, 0.6913, 0.9607], ["Hf", 0.996, 0.1805, 0.9388], ["O", 0.6643, 0.3321, 0.6245], ["In", 0.6741, 0.5566, 0.6527], ["O", 0.1589, 0.6989, 0.6782], ["In", 0.0251, 0.1717, 0.7734], ["In", 0.4837, 0.2664, 0.9381], ["In", 0.3717, 0.3766, 0.7681], ["O", 0.0869, 0.887, 0.8434], ["O", 0.3471, 0.6583, 0.964], ["O", 0.0092, 0.0137, 0.6222], ["O", 0.6685, 0.8676, 0.726]]}, "structure_after_r2scan": {"lattice_angstrom": [[9.228, 5.328, 0.0], [-9.228, 5.328, 0.0], [0.0, 0.0, 46.562]], "sites_fractional": [["Si", 0.0044, 0.5025, 0.5894], ["Si", 0.1682, 0.833, 0.5888], ["Si", 0.0028, 0.9989, 0.5871], ["Si", 0.171, 0.3332, 0.5882], ["Si", 0.3359, 0.6672, 0.5892], ["Si", 0.3364, 0.1673, 0.5888], ["Si", 0.5036, 0.5021, 0.5893], ["Si", 0.6691, 0.8337, 0.5891], ["Si", 0.5008, 0.9977, 0.5885], ["Si", 0.6676, 0.3321, 0.5891], ["Si", 0.838, 0.67, 0.5885], ["Si", 0.8369, 0.1661, 0.5883], ["C", 0.1686, 0.6669, 0.5752], ["C", 0.335, 0.0001, 0.5755], ["C", 0.1702, 0.1671, 0.5749], ["C", 0.3352, 0.4999, 0.5752], ["C", 0.5018, 0.8329, 0.5752], ["C", 0.5024, 0.3331, 0.5752], ["C", 0.6701, 0.6676, 0.5754], ["C", 0.8356, 0.0003, 0.5747], ["C", 0.6691, 0.1659, 0.5756], ["C", 0.8354, 0.4997, 0.5761], ["C", 0.0027, 0.8334, 0.5744], ["C", 0.0033, 0.3346, 0.5758], ["Si", 0.167, 0.6667, 0.5348], ["Si", 0.3335, 0.0, 0.5348], ["Si", 0.1678, 0.1671, 0.5344], ["Si", 0.3337, 0.5, 0.5348], ["Si", 0.5002, 0.8332, 0.5348], ["Si", 0.5005, 0.3335, 0.5348], ["Si", 0.6673, 0.6669, 0.5349], ["Si", 0.8334, 0.9999, 0.5345], ["Si", 0.6671, 0.1665, 0.5348], ["Si", 0.8337, 0.4999, 0.535], ["Si", 0.0003, 0.8331, 0.5343], ["Si", 0.0009, 0.3339, 0.5348], ["C", 0.1667, 0.5, 0.5211], ["C", 0.3333, 0.8333, 0.5211], ["C", 0.1667, 1.0, 0.5211], ["C", 0.3333, 0.3333, 0.5211], ["C", 0.5, 0.6667, 0.5211], ["C", 0.5, 0.1667, 0.5211], ["C", 0.6667, 0.5, 0.5211], ["C", 0.8333, 0.8333, 0.5211], ["C", 0.6667, 1.0, 0.5211], ["C", 0.8333, 0.3333, 0.5211], ["C", 0.0, 0.6667, 0.5211], ["C", 0.0, 0.1667, 0.5211], ["Si", 0.1667, 0.5, 0.4804], ["Si", 0.3333, 0.8333, 0.4804], ["Si", 0.1667, 1.0, 0.4804], ["Si", 0.3333, 0.3333, 0.4804], ["Si", 0.5, 0.6667, 0.4804], ["Si", 0.5, 0.1667, 0.4804], ["Si", 0.6667, 0.5, 0.4804], ["Si", 0.8333, 0.8333, 0.4804], ["Si", 0.6667, 1.0, 0.4804], ["Si", 0.8333, 0.3333, 0.4804], ["Si", 0.0, 0.6667, 0.4804], ["Si", 0.0, 0.1667, 0.4804], ["C", 0.1667, 0.6667, 0.4669], ["C", 0.3333, 0.0, 0.4669], ["C", 0.1667, 0.1667, 0.4669], ["C", 0.3333, 0.5, 0.4669], ["C", 0.5, 0.8333, 0.4669], ["C", 0.5, 0.3333, 0.4669], ["C", 0.6667, 0.6667, 0.4669], ["C", 0.8333, 0.0, 0.4669], ["C", 0.6667, 0.1667, 0.4669], ["C", 0.8333, 0.5, 0.4669], ["C", 0.0, 0.8333, 0.4669], ["C", 0.0, 0.3333, 0.4669], ["Si", 0.1667, 0.6667, 0.4263], ["Si", 0.3333, 0.0, 0.4263], ["Si", 0.1667, 0.1667, 0.4263], ["Si", 0.3333, 0.5, 0.4263], ["Si", 0.5, 0.8333, 0.4263], ["Si", 0.5, 0.3333, 0.4263], ["Si", 0.6667, 0.6667, 0.4263], ["Si", 0.8333, 0.0, 0.4263], ["Si", 0.6667, 0.1667, 0.4263], ["Si", 0.8333, 0.5, 0.4263], ["Si", 0.0, 0.8333, 0.4263], ["Si", 0.0, 0.3333, 0.4263], ["C", 1.0, 0.5, 0.4129], ["C", 0.1667, 0.8333, 0.4129], ["C", 0.0, 0.0, 0.4129], ["C", 0.1667, 0.3333, 0.4129], ["C", 0.3333, 0.6667, 0.4129], ["C", 0.3333, 0.1667, 0.4129], ["C", 0.5, 0.5, 0.4129], ["C", 0.6667, 0.8333, 0.4129], ["C", 0.5, 1.0, 0.4129], ["C", 0.6667, 0.3333, 0.4129], ["C", 0.8333, 0.6667, 0.4129], ["C", 0.8333, 0.1667, 0.4129], ["Si", 1.0, 0.5, 0.3722], ["Si", 0.1667, 0.8333, 0.3722], ["Si", 0.0, 0.0, 0.3722], ["Si", 0.1667, 0.3333, 0.3722], ["Si", 0.3333, 0.6667, 0.3722], ["Si", 0.3333, 0.1667, 0.3722], ["Si", 0.5, 0.5, 0.3722], ["Si", 0.6667, 0.8333, 0.3722], ["Si", 0.5, 1.0, 0.3722], ["Si", 0.6667, 0.3333, 0.3722], ["Si", 0.8333, 0.6667, 0.3722], ["Si", 0.8333, 0.1667, 0.3722], ["C", 0.1667, 0.6667, 0.3587], ["C", 0.3333, 0.0, 0.3587], ["C", 0.1667, 0.1667, 0.3587], ["C", 0.3333, 0.5, 0.3587], ["C", 0.5, 0.8333, 0.3587], ["C", 0.5, 0.3333, 0.3587], ["C", 0.6667, 0.6667, 0.3587], ["C", 0.8333, 0.0, 0.3587], ["C", 0.6667, 0.1667, 0.3587], ["C", 0.8333, 0.5, 0.3587], ["C", 0.0, 0.8333, 0.3587], ["C", 0.0, 0.3333, 0.3587], ["H", 0.1667, 0.6667, 0.3357], ["H", 0.3333, 0.0, 0.3357], ["H", 0.1667, 0.1667, 0.3357], ["H", 0.3333, 0.5, 0.3357], ["H", 0.5, 0.8333, 0.3357], ["H", 0.5, 0.3333, 0.3357], ["H", 0.6667, 0.6667, 0.3357], ["H", 0.8333, 0.0, 0.3357], ["H", 0.6667, 0.1667, 0.3357], ["H", 0.8333, 0.5, 0.3357], ["H", 0.0, 0.8333, 0.3357], ["H", 0.0, 0.3333, 0.3357], ["Si", 0.9975, 0.5031, 0.9988], ["Si", 0.1668, 0.8343, 0.9989], ["Si", 0.9937, 0.9978, 0.9983], ["Si", 0.1652, 0.3326, 0.9988], ["Si", 0.3339, 0.6638, 0.9983], ["Si", 0.3275, 0.1632, 0.9999], ["Si", 0.4982, 0.4962, 0.0011], ["Si", 0.6614, 0.8352, 0.0002], ["Si", 0.497, 0.9998, 0.9989], ["Si", 0.6633, 0.3348, 0.0011], ["Si", 0.8306, 0.6695, 0.9978], ["Si", 0.831, 0.1701, 0.0002], ["C", 0.1661, 0.6654, 0.0123], ["C", 0.3308, 0.9983, 0.0135], ["C", 0.1605, 0.164, 0.0131], ["C", 0.3304, 0.4971, 0.0134], ["C", 0.4946, 0.8323, 0.0134], ["C", 0.4954, 0.3292, 0.0144], ["C", 0.6643, 0.6673, 0.0132], ["C", 0.828, 0.0016, 0.0137], ["C", 0.6637, 0.1665, 0.0136], ["C", 0.8313, 0.5014, 0.0133], ["C", 0.9984, 0.8327, 0.013], ["C", 0.9991, 0.3357, 0.0128], ["Si", 0.1671, 0.6667, 0.0532], ["Si", 0.3331, 0.9996, 0.0537], ["Si", 0.1657, 0.1663, 0.0536], ["Si", 0.3326, 0.4996, 0.0537], ["Si", 0.499, 0.8332, 0.0537], ["Si", 0.4993, 0.3324, 0.0543], ["Si", 0.6669, 0.6672, 0.0536], ["Si", 0.8335, 0.0006, 0.0539], ["Si", 0.6663, 0.1665, 0.0539], ["Si", 0.8335, 0.5013, 0.0537], ["Si", 1.0, 0.8336, 0.0535], ["Si", 0.0005, 0.3345, 0.0535], ["C", 0.1667, 0.5, 0.0675], ["C", 0.3333, 0.8333, 0.0675], ["C", 0.1667, 1.0, 0.0675], ["C", 0.3333, 0.3333, 0.0675], ["C", 0.5, 0.6667, 0.0675], ["C", 0.5, 0.1667, 0.0675], ["C", 0.6667, 0.5, 0.0675], ["C", 0.8333, 0.8333, 0.0675], ["C", 0.6667, 1.0, 0.0675], ["C", 0.8333, 0.3333, 0.0675], ["C", 0.0, 0.6667, 0.0675], ["C", 0.0, 0.1667, 0.0675], ["Si", 0.1667, 0.5, 0.1081], ["Si", 0.3333, 0.8333, 0.1081], ["Si", 0.1667, 1.0, 0.1081], ["Si", 0.3333, 0.3333, 0.1081], ["Si", 0.5, 0.6667, 0.1081], ["Si", 0.5, 0.1667, 0.1081], ["Si", 0.6667, 0.5, 0.1081], ["Si", 0.8333, 0.8333, 0.1081], ["Si", 0.6667, 1.0, 0.1081], ["Si", 0.8333, 0.3333, 0.1081], ["Si", 0.0, 0.6667, 0.1081], ["Si", 0.0, 0.1667, 0.1081], ["C", 0.1667, 0.6667, 0.1217], ["C", 0.3333, 0.0, 0.1217], ["C", 0.1667, 0.1667, 0.1217], ["C", 0.3333, 0.5, 0.1217], ["C", 0.5, 0.8333, 0.1217], ["C", 0.5, 0.3333, 0.1217], ["C", 0.6667, 0.6667, 0.1217], ["C", 0.8333, 0.0, 0.1217], ["C", 0.6667, 0.1667, 0.1217], ["C", 0.8333, 0.5, 0.1217], ["C", 0.0, 0.8333, 0.1217], ["C", 0.0, 0.3333, 0.1217], ["Si", 0.1667, 0.6667, 0.1622], ["Si", 0.3333, 0.0, 0.1622], ["Si", 0.1667, 0.1667, 0.1622], ["Si", 0.3333, 0.5, 0.1622], ["Si", 0.5, 0.8333, 0.1622], ["Si", 0.5, 0.3333, 0.1622], ["Si", 0.6667, 0.6667, 0.1622], ["Si", 0.8333, 0.0, 0.1622], ["Si", 0.6667, 0.1667, 0.1622], ["Si", 0.8333, 0.5, 0.1622], ["Si", 0.0, 0.8333, 0.1622], ["Si", 0.0, 0.3333, 0.1622], ["C", 1.0, 0.5, 0.1756], ["C", 0.1667, 0.8333, 0.1756], ["C", 0.0, 0.0, 0.1756], ["C", 0.1667, 0.3333, 0.1756], ["C", 0.3333, 0.6667, 0.1756], ["C", 0.3333, 0.1667, 0.1756], ["C", 0.5, 0.5, 0.1756], ["C", 0.6667, 0.8333, 0.1756], ["C", 0.5, 1.0, 0.1756], ["C", 0.6667, 0.3333, 0.1756], ["C", 0.8333, 0.6667, 0.1756], ["C", 0.8333, 0.1667, 0.1756], ["Si", 1.0, 0.5, 0.2163], ["Si", 0.1667, 0.8333, 0.2163], ["Si", 0.0, 0.0, 0.2163], ["Si", 0.1667, 0.3333, 0.2163], ["Si", 0.3333, 0.6667, 0.2163], ["Si", 0.3333, 0.1667, 0.2163], ["Si", 0.5, 0.5, 0.2163], ["Si", 0.6667, 0.8333, 0.2163], ["Si", 0.5, 1.0, 0.2163], ["Si", 0.6667, 0.3333, 0.2163], ["Si", 0.8333, 0.6667, 0.2163], ["Si", 0.8333, 0.1667, 0.2163], ["C", 0.1667, 0.6667, 0.2298], ["C", 0.3333, 0.0, 0.2298], ["C", 0.1667, 0.1667, 0.2298], ["C", 0.3333, 0.5, 0.2298], ["C", 0.5, 0.8333, 0.2298], ["C", 0.5, 0.3333, 0.2298], ["C", 0.6667, 0.6667, 0.2298], ["C", 0.8333, 0.0, 0.2298], ["C", 0.6667, 0.1667, 0.2298], ["C", 0.8333, 0.5, 0.2298], ["C", 0.0, 0.8333, 0.2298], ["C", 0.0, 0.3333, 0.2298], ["H", 0.1667, 0.6667, 0.2528], ["H", 0.3333, 0.0, 0.2528], ["H", 0.1667, 0.1667, 0.2528], ["H", 0.3333, 0.5, 0.2528], ["H", 0.5, 0.8333, 0.2528], ["H", 0.5, 0.3333, 0.2528], ["H", 0.6667, 0.6667, 0.2528], ["H", 0.8333, 0.0, 0.2528], ["H", 0.6667, 0.1667, 0.2528], ["H", 0.8333, 0.5, 0.2528], ["H", 0.0, 0.8333, 0.2528], ["H", 0.0, 0.3333, 0.2528], ["O", 0.2144, 0.8096, 0.7847], ["O", 0.1593, 0.6994, 0.9046], ["Hf", 0.6932, 0.0317, 0.7475], ["Hf", 0.3247, 0.8234, 0.7042], ["O", 0.1869, 0.2503, 0.8066], ["Hf", 0.0509, 0.4988, 0.885], ["O", 0.1578, 0.3261, 0.9632], ["O", 0.7142, 0.1289, 0.8398], ["O", 0.0988, 0.5029, 0.7996], ["O", 0.8598, 0.7205, 0.7372], ["N", 0.5782, 0.407, 0.796], ["In", 0.8347, 0.338, 0.6538], ["O", 0.3226, 0.6564, 0.7279], ["O", 0.8486, 0.1687, 0.6242], ["O", 0.3429, 0.1725, 0.6246], ["O", 0.8374, 0.1868, 0.9646], ["O", 0.1717, 0.3236, 0.6246], ["O", 0.4957, 0.317, 0.6725], ["O", 0.4958, 0.0062, 0.9643], ["Hf", 0.2125, 0.4474, 0.8269], ["O", 0.9121, 0.6396, 0.7888], ["O", 0.4038, 0.3554, 0.9146], ["O", 0.6205, 0.1865, 0.9173], ["O", 0.3769, 0.4379, 0.85], ["O", 0.5859, 0.6819, 0.9185], ["Hf", 0.9927, 0.132, 0.6492], ["O", 0.6726, 0.6753, 0.6849], ["Hf", 0.8423, 0.8518, 0.7053], ["Hf", 0.0355, 0.9573, 0.876], ["In", 0.0675, 0.6665, 0.8228], ["O", 0.4768, 0.8046, 0.6827], ["O", 0.0918, 0.1344, 0.9047], ["O", 0.8512, 0.6767, 0.6238], ["Hf", 0.4987, 0.6457, 0.7088], ["In", 0.7132, 0.5544, 0.7634], ["O", 0.0185, 0.3326, 0.6712], ["O", 0.3429, 0.1563, 0.7461], ["O", 0.6579, 0.1455, 0.6697], ["In", 0.7396, 0.9503, 0.8218], ["In", 0.5754, 0.9583, 0.9282], ["O", 0.3129, 0.1531, 0.9655], ["O", 0.3447, 0.4956, 0.6796], ["O", 0.5245, 0.5229, 0.7399], ["In", 0.3704, 0.7485, 0.8875], ["O", 0.9431, 0.503, 0.8518], ["Hf", 0.7837, 0.8117, 0.9365], ["Hf", 0.0403, 0.8075, 0.7638], ["O", 0.2375, 0.1289, 0.8644], ["N", 0.961, 0.9885, 0.9624], ["Hf", 0.4062, 0.5391, 0.9364], ["In", 0.2238, 0.5432, 0.7638], ["Hf", 0.0164, 0.6969, 0.9353], ["In", 0.6257, 0.2327, 0.8131], ["In", 0.2018, 0.0518, 0.7075], ["O", 0.3402, 0.0031, 0.6822], ["In", 0.6323, 0.9437, 0.6539], ["In", 0.5511, 0.5587, 0.8222], ["Hf", 0.2596, 0.3144, 0.8835], ["O", 0.0107, 0.0304, 0.7271], ["In", 0.1977, 0.5359, 0.6535], ["N", 0.8048, 0.0122, 0.7809], ["Hf", 0.4818, 0.1401, 0.6533], ["O", 0.1586, 0.8284, 0.6236], ["O", 0.6039, 0.1252, 0.7744], ["O", 0.9003, 0.0023, 0.8553], ["O", 0.5001, 0.0013, 0.6239], ["O", 0.953, 0.8199, 0.9095], ["O", 0.6558, 0.8418, 0.9655], ["O", 0.9821, 0.5057, 0.9633], ["O", 0.2655, 0.5043, 0.9026], ["O", 0.844, 0.1902, 0.7272], ["O", 0.7896, 0.9989, 0.9158], ["Hf", 0.3489, 0.3481, 0.6523], ["O", 0.1937, 0.8719, 0.7319], ["O", 0.3759, 0.5344, 0.7938], ["O", 0.8373, 0.9989, 0.6755], ["O", 0.1632, 0.1838, 0.6774], ["O", 0.6082, 0.7528, 0.8381], ["O", 0.1616, 0.8234, 0.9642], ["O", 0.6637, 0.3379, 0.9659], ["O", 0.0871, 0.3271, 0.8601], ["O", 0.6755, 0.8365, 0.6236], ["O", 0.2375, 0.6277, 0.8518], ["O", 0.8868, 0.5119, 0.9114], ["In", 0.048, 0.2575, 0.7114], ["O", 0.8449, 0.5255, 0.67], ["Hf", 0.0184, 0.7183, 0.6546], ["In", 0.8565, 0.1565, 0.8748], ["N", 0.1707, 0.3322, 0.7487], ["O", 0.0086, 0.5056, 0.6253], ["O", 0.3374, 0.6692, 0.6237], ["O", 0.0824, 0.9813, 0.7843], ["N", 0.9445, 0.2976, 0.9095], ["In", 0.2092, 0.0701, 0.8215], ["Hf", 0.3802, 0.0106, 0.7664], ["Hf", 0.8143, 0.3385, 0.936], ["O", 0.4948, 0.4777, 0.9667], ["O", 0.4001, 0.0905, 0.8079], ["O", 0.4728, 0.9481, 0.7358], ["O", 0.0089, 0.8559, 0.6814], ["N", 0.4962, 0.4929, 0.6254], ["N", 0.8388, 0.6817, 0.9612], ["Hf", 0.996, 0.1677, 0.9387], ["O", 0.6627, 0.3236, 0.6247], ["In", 0.6724, 0.5389, 0.6517], ["O", 0.1583, 0.6786, 0.6778], ["In", 0.0231, 0.1405, 0.7728], ["In", 0.4781, 0.2384, 0.9383], ["In", 0.3693, 0.3481, 0.7674], ["O", 0.0805, 0.8587, 0.8437], ["O", 0.3455, 0.6486, 0.9636], ["O", 0.0081, 0.005, 0.622], ["O", 0.6666, 0.8415, 0.7267]]}, "definitions": "The barrier for holes is the channel's valence edge less the insulator's, and that for electrons is the insulator's conduction edge less the channel's. By our own rule, the glass's valence edge passes over one filled level for every 20 anions, which in oxides usually puts it 0.2 to 0.7 eV under the highest, and with nitrogen can put it further. Its conduction edge passes over up to as many empty levels that are spread over fewer than ten atoms.", "run_times": ["r²SCAN and HSE06 on the channel's crystal (8 atoms): 8 s on 16 vCPUs (Intel Xeon).", "melt, quench and vibrations of the glass with PET-MAD, 6 runs (112 atoms): 1,562 to 2,369 s each on 4 vCPUs (AMD EPYC, Intel Xeon).", "r²SCAN relaxation of the glass in the DFT code, 6 runs (112 atoms): 341 to 787 s each on 16 vCPUs (Intel Xeon).", "levels of the glass in the DFT code, once with HSE06 and twice with dielectric-dependent PBE0, 6 runs (112 atoms): 690 to 1,390 s each on 16 vCPUs (Intel Xeon).", "melt and quench of the insulator on the channel with PET-MAD, 10 runs (281 atoms): 722 to 1,488 s each on 16 vCPUs (AMD EPYC, Intel Xeon).", "r²SCAN relaxation of the stack in the DFT code, 10 runs (377 atoms): 362 to 804 s each on 16 vCPUs (Intel Xeon)."]}